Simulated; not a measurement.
{"title": "Selective deposition: RuO₄ [ruthenium tetroxide] on a layer of the inhibitor Et₂S [diethyl sulfide] on bare Cu(111)", "layer": {"each_molecule_binds_by": "Et₂S → C₄H₉S* + ½ H₂", "molecules_in_the_full_cell": 4, "molecules_per_nm2": 2.7, "note": "The layer is taken as given here, whether or not it would form and last at a process's temperature."}, "notation": "A star marks what is bound to the surface, and an inhibitor's group is written as its formula in square brackets.", "series": [{"series": "Selective deposition: RuO₄ [ruthenium tetroxide] on a layer of Et₂S [diethyl sulfide] on each surface", "what_changes": "the surface"}, {"series": "Selective deposition: each precursor on a layer of Et₂S [diethyl sulfide] on bare Cu(111)", "what_changes": "the precursor"}, {"series": "Selective deposition: RuO₄ [ruthenium tetroxide] on a layer of each inhibitor on bare Cu(111)", "what_changes": "the inhibitor"}], "method": {"slab": "The slab was cut from the bulk crystal, with 4 atomic layers. The lowest 2 are held at the bulk's places. Its pattern was then repeated in a wider cell. Learned potentials proposed the layer's packing. For this record DFT relaxed all but the 54 held atoms of the slab's 164 (Cu₁₀₈C₁₆H₃₆S₄), in a periodic cell of 13.08 by 13.08 Å at 120° (1.48 nm²) that is 25 Å high. Those atoms and that height are the full layer's.", "dft": "Plane-wave PAW DFT, with a cutoff of 540 eV (around which the plane waves fade out), a 2×2 mesh of k-points shifted from Γ by 0.5 and 0.5 of a step, Gaussian smearing of 0.2 eV and a dipole correction. Each gas is one molecule in a box, at the same cutoff. Structures were converged on r²SCAN+rVV10's own forces, to 0.05 eV/Å, or at worst 0.1, unless a doubt says otherwise, by our optimiser, in which a learned potential only chooses the next point. Each energy is then a single point with a search for lower electronic states, magnetic ones included. The values in optB88-vdW and rev-vdW-DF2 are such single points on r²SCAN+rVV10's structures, and not those methods' own minima or saddles.", "search": "The structures were proposed by the potential PET-MAD (PET-MAD-S 1.6, learned from r²SCAN without spin), with D3(BJ) added. For binding, the whole precursor was dropped on the layer from up to 32 starts, and the lowest were briefly annealed with the layer. A reaction's own start counts as bound too, unless the potential's way in to it has a hump that would hinder it. A lower start behind such a hump is noted, or listed as a reaction if it binds by over 1.8 eV. Each search's energies count from the lowest, in DFT, of a few forms of the layer alone, among them any lower one that it had itself made. These reactions were searched, unless a note says otherwise: the sort that is fastest on the clean face and up to two others, at the roomiest places that the layer leaves, and the likeliest of a few sorts of attack on the inhibitor. For each, the precursor was lowered into the layer from up to 32 starts, held with its bonds half made, and annealed. The lowest structures were climbed to saddles, or scanned along those bonds. Where the top was low, the precursor was also drawn back out by stages, to look for a higher point on its way in. DFT then converged the best path's top and its products, but didn't follow the path between them. A saddle has a negative curvature in DFT along the reacting bonds, and may have soft unstable motions besides. Where none was reached, the top is a structure that springs held, without the springs' energy, which can lie above or below the true saddle. Where the way in has a top too, the values are for the one whose free energy at 500 K is estimated to be higher, and each rate takes whichever is higher by its own method and temperature. A second learned potential also annealed some of the best structures, and its structure is used where DFT found that clearly lower. A lower pose or path, or another reaction altogether, may exist.", "warnings": "The optimiser's points go through the program's interface for dynamics, which can warn of a trajectory's energy whenever the search jumps to an unrelated structure. A real change of electronic state at a given structure shows against its single point, and is then listed as a doubt.", "states": "All of these are r²SCAN+rVV10's, unless a key names another method. An atom's number is its place in the cell, and a bonded neighbour is any atom within about 1.3 times the sum of the covalent radii, which at a saddle can be a mere contact. Energies count from the surface before the step, with any arriving gas far away. Atoms' moments are Hirshfeld's. The dipole is the whole cell's, and is positive where its positive end is on top. The room above a site is the mean distance to the inhibitors' nearest heavy atom from points 1.5, 3 and 4.5 Å above it, each counted up to 6 Å. Positions are those of the precursor and the atoms that hold it, with the vacuum along +z.", "rates": "Rates are by transition-state theory, from each named method's energies on r²SCAN+rVV10's structures, with a value for each temperature. The spread is the range of the methods' logarithms. rev-vdW-DF2 and optB88-vdW are close kin, so their agreement shows little. Gases are ideal, with their translation, rigid rotation, symmetry number and spin. Vibrations from the clean face are r²SCAN+rVV10's harmonic ones for the same sort of state without the inhibitor, so they leave out any entropy that crowding takes. Estimated vibrations come from a rule of ours, which turns a gas's rigid motions into soft vibrations and is fitted to calculated ones, so their prefactors are only typical ones. On 919 calculated states, most of them outside that fit, it misses the free energy's thermal part by 12% on average (about 13-fold in a rate at 280 °C), and by far more with bulky ligands, so it's shifted to match a like calculated state where there is one. Every site is taken to cover 0.2 nm², to match the calculated one, to ignore its neighbours and to trap each molecule that strikes it while it's empty. Desorption follows from that by detailed balance. “At once” marks a constant over kT/h, about 10¹³ s⁻¹, where this theory fails and no spread is given. A reaction's rate is how fast an unreacted site is converted for good, if that were its only reaction. A product can fall back until its by-product leaves, or until a further step uses it up, which is assumed to take a second. Only the time that a site spends unreacted is counted, so a rate can exceed that step's. The rate includes the wait for a molecule, so it can't exceed the collisions, and methods that all reach that limit may still differ on the barrier. Tunnelling, other conformers and a weakly bound molecule's free gliding are left out, so the spread isn't the whole error. These are single steps on an ideal face, and not rates of growth."}, "known_errors": ["This method's transition states missed our check against measurements: r²SCAN+rVV10 put 18 of 19, mostly of small molecules on silicon and metals, lower against the gas than experiments do, and was off by 0.38 eV on average (76% of their mean size, or 3.7 decades in a rate at 250 °C), and rev-vdW-DF2 by 0.30 eV (59%). A second check judged r²SCAN+rVV10's mean errors by pass marks that we fixed beforehand. Its measurements are mostly of small molecules, and its desorptions mostly of weakly bound ones, near 200 K. The 55 free-energy barriers to desorption from metals were 22% off, mostly too high, which passes, but is no better than guessing one value for all (rev-vdW-DF2 was 30% off, mostly too low, and misses). Without Au and Ag r²SCAN+rVV10's error is 32%, which would miss. The 31 on bare oxides and graphite were 18% off, which passes (rev-vdW-DF2 was 29% off, and misses). The 20 prefactors of desorption were 1.5 decades off, mostly too high, which only just passes, but is no better than guessing one value for all. The 16 free-energy barriers to a first reaction on metals were 26% off, mostly too low, which misses (rev-vdW-DF2 was 26% off, mostly too low, and misses). The 14 free-energy barriers to a layer's decomposition on metals were 51% off, mostly too high, which misses, and is no better than guessing one value for all (rev-vdW-DF2 was 50% off, and misses). The worst was four times too high, in a perfect layer that left its fragments no free site, and 3 more layers gave no value. The 10 chances that a precursor reacts at a collision were 4.2 decades off, too high in 8, which misses, and is no better than guessing one value for all (rev-vdW-DF2 was 4.0 decades off, too high in 8, and misses). About half of those references are our estimates from the dose that saturates a face, whereas the calculation is for its best site. The 12 chances that H₂ or CH₄ reacts at a collision with a metal were 1.6 decades off, too high in 12, which passes (rev-vdW-DF2 was 1.0 decades off, too high in 10, and passes). The 43 full layers' densities were 27% off, which misses. On metals the outcome was right for 42 of 43 molecules that react on heating, and 18 of 27 that leave whole, which misses. Another 5 of its slowest cases hadn't ended. No rate was checked for a precursor of Mo, Ru or Hf, on a native oxide, or for any precursor on a layer.", "The layer is one packing in a small periodic cell, on an ideal slab, and a missing molecule repeats in every cell. A real layer has a range of gaps, and boundaries and dirt, and can spread aside to make room. A co-reactant can also change it, as by hydrolysing a silane's remaining ligands. So these numbers don't say whether a real film grows. No barrier in a layer has been checked against a measurement.", "Forty cases on layers were searched again, from another seed and with twice the effort. In r²SCAN+rVV10, 76 bound states moved by 0.06 eV on average (5% of the binding), and three were lower by 0.2 to 0.9 eV. 126 reactions' tops moved by 0.15 eV (13% of their mean distance from the gas's level): 12 were lower by 0.2 to 1.3 eV, and 14 higher by 0.2 to 1.0. So the fastest rate at 250 °C moved over a hundredfold on 17 of 75 faces. Both searches share their potentials and their rules for sites, and can miss the same path.", "Outside the rates, energies are electronic ones, extrapolated to no smearing, with no zero-point, thermal or entropy terms and no spin–orbit coupling. They hold for this slab and coverage, and the slab's size wasn't varied for this case.", "These are calculated steps on ideal slabs, and no forecast of whether or where a film grows, even where the methods agree. A rule that we built on such steps called 22 of 50 published cases of selective deposition rightly (44%), where always saying “no selectivity” gets 25."], "on_the_full_layer": {"the_layer_alone": {"room_above_the_roomiest_site_Å": 2.5, "work_function_eV": 3.11, "dipole_e_Å": 1.52}, "binding": {"doubts": ["Some of these results are doubtful; see the notes after them."], "value": {"quantity": "adsorption energy of the whole precursor, which is negative where it binds", "eV": {"r²SCAN+rVV10": -3.73, "optB88-vdW": -2.75, "rev-vdW-DF2": -2.65}, "agreement": "The slab's 3 methods with dispersion agree on the sign, and span 1.08 eV, or 29% of r²SCAN+rVV10's value."}, "held_by": "bonding of its O to the face's Cu and bonding of its Ru to the face's Cu", "shortest_distances_Å": {"its O to the face's Cu": 1.97}, "height_of_its_Ru_above_the_undisturbed_layer's_highest_heavy_atom_Å": -1.3, "bader_charge_of_the_bound_molecule_e": -2.14, "notes_on_the_results": {"doubts": ["The search moved inhibitors by up to 2.4 Å across the face, and the energies include that. No barrier to those moves was calculated, so the layer may block more than this shows."]}}, "reactions": [{"sort": "scission of its Ru–O bond", "equation": "RuO₄ → RuO₃* + O*"}], "not_searched": ["No further reaction was searched, since in the learned potential the precursor reacts freely with the face itself."], "note_on_the_rates": "The bound precursor hardly leaves at these temperatures, so its metal is taken up however slowly it then reacts.", "rates": {"celsius": [150, 250, 350], "gas_pressure_Pa": 10, "log10_collisions_with_a_site_per_second": [4.3, 4.3, 4.2], "the_whole_molecule": {"vibrations": "estimated", "entropy_of_adsorption_J_per_mol_K_at_250_C_and_1_bar": -172, "desorption": {"log10_prefactor_per_second_at_250_C": 17.0, "arrhenius_activation_energy_eV_at_250_C": {"r²SCAN+rVV10": 3.71, "rev-vdW-DF2": 2.63, "optB88-vdW": 2.74}, "log10_rate_constant_per_second": {"r²SCAN+rVV10": [-27.2, -18.7, -13.0], "rev-vdW-DF2": [-14.4, -8.4, -4.3], "optB88-vdW": [-15.6, -9.4, -5.1], "spread": [12.8, 10.3, 8.7]}}, "log10_share_of_sites_taken_if_it_did_not_react": {"r²SCAN+rVV10": [0.0, 0.0, 0.0], "rev-vdW-DF2": [0.0, 0.0, 0.0], "optB88-vdW": [0.0, 0.0, 0.0], "spread": [0.0, 0.0, 0.0]}}, "reactions": [{"equation": "RuO₄ → RuO₃* + O*"}]}}, "on_the_layer_with_one_molecule_missing": {"the_layer_alone": {"room_above_the_roomiest_site_Å": 4.3, "work_function_eV": 3.37, "dipole_e_Å": 1.3}, "binding": {"value": {"quantity": "adsorption energy of the whole precursor, which is negative where it binds", "eV": {"r²SCAN+rVV10": -4.0, "optB88-vdW": -3.11, "rev-vdW-DF2": -2.95}, "agreement": "The slab's 3 methods with dispersion agree on the sign, and span 1.05 eV, or 26% of r²SCAN+rVV10's value."}, "held_by": "bonding of its O to the face's Cu and bonding of its Ru to the face's Cu", "shortest_distances_Å": {"its O to the face's Cu": 1.98}, "height_of_its_Ru_above_the_undisturbed_layer's_highest_heavy_atom_Å": -1.2, "bader_charge_of_the_bound_molecule_e": -2.12}, "reactions": [{"sort": "scission of its Ru–O bond", "equation": "RuO₄ → RuO₃* + O*", "outcome": "DFT converged a saddle, which in the learned potential leads from the whole precursor to the products. On the way in between the inhibitors, the potential found no hump that lay above both its own top of the reaction and a level 1.1 eV under the gas.", "values": [{"quantity": "energy of the saddle, from the layer and the gas apart", "eV": {"r²SCAN+rVV10": -3.19, "optB88-vdW": -2.29, "rev-vdW-DF2": -2.13}, "agreement": "The slab's 3 methods with dispersion agree on the sign, and span 1.06 eV, or 33% of r²SCAN+rVV10's value."}, {"quantity": "barrier, from the bound precursor to the saddle", "eV": {"r²SCAN+rVV10": 0.81, "optB88-vdW": 0.83, "rev-vdW-DF2": 0.81}, "agreement": "The slab's 3 methods with dispersion span 0.02 eV, or 2% of r²SCAN+rVV10's value."}, {"quantity": "that top less the same reaction's on the clean face, each from its own reactants apart, in its own cell and at its own best site, which needn't be the same one", "eV": {"r²SCAN+rVV10": -0.38, "optB88-vdW": -0.39, "rev-vdW-DF2": -0.34}, "agreement": "The slab's 3 methods with dispersion agree on the sign, and span 0.05 eV, or 13% of r²SCAN+rVV10's value."}, {"quantity": "reaction energy with all the products on the surface, from the layer and the gas apart", "eV": {"r²SCAN+rVV10": -3.44, "optB88-vdW": -2.57, "rev-vdW-DF2": -2.42}, "agreement": "The slab's 3 methods with dispersion agree on the sign, and span 1.02 eV, or 30% of r²SCAN+rVV10's value."}], "notes": ["In rev-vdW-DF2 the atoms' moments differ much from r²SCAN+rVV10's in the reaction's top."], "states": [{"state": "the reaction's top", "energy_eV": -3.19, "lengths_Å": {"Ru151–O153": 2.55, "Ru151–Cu85": 2.6, "O153–Cu86": 1.89}, "height_of_its_Ru_above_the_undisturbed_layer's_highest_heavy_atom_Å": -1.6, "bonded_neighbours_Å": {"Cu85": "O152 1.93, 9 Cu at 2.37 to 2.68, Ru151 2.60", "Cu86": "O153 1.89, 9 Cu at 2.46 to 2.62", "Ru151": "O154 1.69, O152 1.86, O155 1.87, Cu84 2.57, Cu85 2.60, Cu104 2.66", "O153": "Cu86 1.89, Cu87 1.90, Cu84 1.92"}, "bader_charges_e": {"Cu85": 0.19, "Cu86": 0.25, "Ru151": 1.49, "O153": -1.04}, "moments_muB": {"cell": 1.67, "Cu85": 0.02, "Cu86": 0.01, "Ru151": 0.95, "O153": 0.04}, "work_function_eV": 3.81, "dipole_e_Å": 0.94}, {"state": "the products on the surface", "energy_eV": -3.44, "lengths_Å": {"Ru151–O153": 3.45, "Ru151–Cu85": 2.7, "O153–Cu86": 1.86}, "height_of_its_Ru_above_the_undisturbed_layer's_highest_heavy_atom_Å": -1.5, "bonded_neighbours_Å": {"Cu85": "O152 1.95, 9 Cu at 2.48 to 2.67, Ru151 2.70", "Cu86": "O153 1.86, 9 Cu at 2.44 to 2.66", "Ru151": "O154 1.67, O152 1.78, O155 1.93, Cu104 2.52, Cu85 2.70, Cu84 2.93", "O153": "Cu86 1.86, Cu87 1.87, Cu84 1.89"}, "bader_charges_e": {"Cu85": 0.21, "Cu86": 0.25, "Ru151": 1.4, "O153": -1.02}, "moments_muB": {"cell": 0.48, "Cu85": 0.0, "Cu86": 0.0, "Ru151": 0.3, "O153": 0.0}, "work_function_eV": 3.76, "dipole_e_Å": 0.97}], "positions_Å": {"the reaction's top": "Cu84 0.64 3.79 12.19; Cu85 3.00 4.99 11.97; Cu86 0.68 1.19 12.27; Cu87 2.97 2.44 12.23; Cu104 0.66 6.28 12.21; Cu105 2.86 7.51 12.22; Ru151 1.72 4.91 14.24; O152 3.47 4.47 13.77; O153 1.46 2.52 13.38; O154 0.72 4.44 15.52; O155 1.77 6.73 13.80"}}], "not_searched": ["No further reaction was searched, since in the learned potential the precursor reacts freely with the face itself."], "note_on_the_rates": "The bound precursor hardly leaves at these temperatures, so its metal is taken up however slowly it then reacts.", "rates": {"celsius": [150, 250, 350], "gas_pressure_Pa": 10, "log10_collisions_with_a_site_per_second": [4.3, 4.3, 4.2], "the_whole_molecule": {"vibrations": "estimated", "entropy_of_adsorption_J_per_mol_K_at_250_C_and_1_bar": -172, "desorption": {"log10_prefactor_per_second_at_250_C": 17.0, "arrhenius_activation_energy_eV_at_250_C": {"r²SCAN+rVV10": 3.99, "rev-vdW-DF2": 2.94, "optB88-vdW": 3.1}, "log10_rate_constant_per_second": {"r²SCAN+rVV10": [-30.5, -21.4, -15.3], "rev-vdW-DF2": [-18.0, -11.3, -6.7], "optB88-vdW": [-19.9, -12.9, -8.1], "spread": [12.5, 10.1, 8.6]}}, "log10_share_of_sites_taken_if_it_did_not_react": {"r²SCAN+rVV10": [0.0, 0.0, 0.0], "rev-vdW-DF2": [0.0, 0.0, 0.0], "optB88-vdW": [0.0, 0.0, 0.0], "spread": [0.0, 0.0, 0.0]}}, "reactions": [{"equation": "RuO₄ → RuO₃* + O*", "note": "By r²SCAN+rVV10 at 150 °C its product mostly falls back, so its rate rests on the assumed further step, and would be higher if that is quicker, as when its parts move apart on the metal or one of them desorbs.", "vibrations": "from the clean face and estimated", "over_its_transition_state_from_the_bound_molecule": {"log10_prefactor_per_second_at_250_C": 13.2, "arrhenius_activation_energy_eV_at_250_C": {"r²SCAN+rVV10": 0.86, "rev-vdW-DF2": 0.86, "optB88-vdW": 0.87}, "log10_rate_constant_per_second": {"r²SCAN+rVV10": [3.0, 4.9, 6.2], "rev-vdW-DF2": [3.0, 4.9, 6.2], "optB88-vdW": [2.8, 4.8, 6.1], "spread": [0.2, 0.1, 0.1]}}, "log10_reverse_rate_constant_per_second": {"r²SCAN+rVV10": [9.5, 10.0, 10.4], "rev-vdW-DF2": [9.1, 9.8, 10.2], "optB88-vdW": [9.2, 9.8, 10.2], "spread": [0.4, 0.2, 0.2]}, "log10_rate_of_first_reaching_its_product_per_site_per_second": {"r²SCAN+rVV10": [2.9, 4.2, 4.2], "rev-vdW-DF2": [2.9, 4.2, 4.2], "optB88-vdW": [2.8, 4.1, 4.2], "spread": [0.1, 0.1, 0.0]}, "log10_rate_per_site_per_second": {"r²SCAN+rVV10": [-6.5, -5.1, -4.2], "rev-vdW-DF2": [-6.2, -4.8, -3.9], "optB88-vdW": [-6.4, -5.0, -4.1], "spread": [0.3, 0.3, 0.3]}}]}}, "run_times": ["annealing of the layer with the learned potential PET-MAD and D3(BJ), 2 runs (150 to 164 atoms): 424 to 443 s each on 16 vCPUs (AMD EPYC).", "search for the precursor's poses on the layer with the learned potential PET-MAD and D3(BJ), 2 runs (155 to 169 atoms): 999 to 1,213 s each on 16 vCPUs (AMD EPYC).", "search for the precursor's reaction in the layer with the learned potential PET-MAD and D3(BJ), 2 runs (155 to 169 atoms): 3,532 to 3,836 s each on 16 vCPUs (AMD EPYC).", "r²SCAN+rVV10 relaxation of a molecule in the DFT code, with the learned potential PET-MAD choosing the steps (5 atoms): 27 s on 8 vCPUs (AMD EPYC).", "r²SCAN+rVV10 single point of a molecule in the DFT code, with a search for lower electronic states (5 atoms): 35 s on 8 vCPUs (AMD EPYC).", "r²SCAN+rVV10 relaxation, with the learned potential PET-MAD choosing the steps, 10 runs (150 to 169 atoms): 89 to 1,377 s each on 16 vCPUs (AMD EPYC, Intel Xeon).", "anneals by molecular dynamics, and relaxations with a learned potential, and not DFT, 5 runs (155 to 169 atoms): 140 to 183 s each on one shared H100.", "r²SCAN+rVV10 single point, with a search for lower electronic states, 8 runs (150 to 169 atoms): 953 to 7,387 s each on 16 vCPUs (AMD EPYC, Intel Xeon).", "r²SCAN+rVV10 search for a saddle in the DFT code, with the learned potential PET-MAD choosing the steps, 3 runs (155 to 169 atoms): 452 to 3,698 s each on 16 vCPUs (AMD EPYC, Intel Xeon).", "r²SCAN+rVV10 search for a saddle in the DFT code, with the learned potential PET-MAD choosing the steps, 2 runs (155 to 169 atoms): 1,059 to 3,903 s each on 32 vCPUs (AMD EPYC, Intel Xeon).", "r²SCAN+rVV10 single point, with a search for lower electronic states, 3 runs (155 to 169 atoms): 634 to 1,635 s each on 32 vCPUs (AMD EPYC, Intel Xeon).", "r²SCAN+rVV10 relaxation, with the learned potential PET-MAD choosing the steps (169 atoms): 1,582 s on 32 vCPUs (Intel Xeon).", "rev-vdW-DF2 single point, with a search for lower electronic states, 4 runs (150 to 169 atoms): 465 to 2,897 s each on 16 vCPUs (AMD EPYC, Intel Xeon).", "optB88-vdW single point, with a search for lower electronic states, 4 runs (150 to 169 atoms): 639 to 1,398 s each on 16 vCPUs (AMD EPYC, Intel Xeon).", "rev-vdW-DF2 single point of a molecule in the DFT code, with a search for lower electronic states (5 atoms): 14 s on 8 vCPUs (AMD EPYC).", "optB88-vdW single point of a molecule in the DFT code, with a search for lower electronic states (5 atoms): 13 s on 8 vCPUs (AMD EPYC).", "rev-vdW-DF2 single point, with a search for lower electronic states, 4 runs (155 to 169 atoms): 575 to 1,009 s each on 32 vCPUs (AMD EPYC, Intel Xeon).", "optB88-vdW single point, with a search for lower electronic states, 4 runs (155 to 169 atoms): 578 to 1,176 s each on 32 vCPUs (AMD EPYC, Intel Xeon)."]}